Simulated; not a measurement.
{"formula": "K2ZrO3", "space_group": "Pnma", "property": "Seebeck coefficient against doping and temperature", "of": {"carriers": "holes"}, "method": {"name": "Boltzmann equation at a constant relaxation time, on r²SCAN's bands with spin–orbit coupling", "program": "The DFT code and BoltzTraP2 26.3.1", "known_error": "In our only tests with gaps over 1 eV in r²SCAN, on three oxides and TiCoSb, whose gaps reach 2.2 eV, it fell short of all 14 measured coefficients, typically by a third. Our checks add no k-points between the lines that a note describes, so a value can occasionally be off by several times what they show, above all where many bands cross near an edge, as in a supercell."}, "notes": ["Each mass is that of one parabolic band with as many holes and the same conductivity or Seebeck coefficient.", "While one sign of carrier conducts, the coefficient depends on how the relaxation time changes with energy, and not on its length. The second set of values has scattering in proportion to the density of states, which in doped crystals missed measurements by more, nearly always falling short, and sometimes had the wrong sign.", "Doping only moves the Fermi level in the static crystal's bands, which is crude at 10²¹ per cm³. Phonon drag and polarons are left out, and whether the crystal can be so doped or so heated isn't calculated.", "The remaining notes are on the crystal's structure and ground state.", "The gap in r²SCAN is typically 20 to 30% too narrow, by our tests."], "caution": "Some of these results are doubtful; see the notes after them.", "structure": {"cell": {"a": 5.882, "b": 10.449, "c": 6.955}, "sites": [["K", "8d", 0.2337, 0.0857, 0.1135], ["Zr", "4c", 0.2774, 0.25, 0.6585], ["O", "4c", 0.3419, 0.25, 0.3899], ["O", "8d", 0.0149, 0.1214, 0.7293]], "relaxed_in": "r²SCAN", "starting_structure": "a measured one from the Crystallography Open Database"}, "values": {"net_doping_per_cm3": [1e+18, 1e+19, 1e+20, 1e+21], "seebeck_coefficient_microvolt_per_K": {"300 K": [672, 474, 278, 102], "600 K": [760, 562, 364, 176], "900 K": [813, 614, 417, 223]}, "seebeck_coefficient_with_scattering_by_density_of_states_microvolt_per_K": {"300 K": [630, 432, 236, 49], "600 K": [704, 506, 308, 114], "900 K": [756, 558, 360, 164]}, "seebeck_coefficient_by_axis_microvolt_per_K": {"a": {"300 K": [665, 467, 270, 94], "600 K": [755, 557, 360, 173], "900 K": [814, 616, 418, 227]}, "b": {"300 K": [724, 526, 339, 224], "600 K": [844, 645, 447, 249], "900 K": [856, 658, null, null]}, "c": {"300 K": [680, 482, 286, 106], "600 K": [758, 560, 362, 170], "900 K": [803, 605, 407, 211]}}, "conductivity_over_relaxation_time_1e18_per_ohm_m_s": {"300 K": [0.0094, 0.094, 0.92, 7.5], "600 K": [0.0061, 0.061, 0.6, 5.2], "900 K": [0.0041, 0.041, 0.41, 3.7]}, "conductivity_over_relaxation_time_by_axis_1e18_per_ohm_m_s": {"a": {"300 K": [0.017, 0.17, 1.7, 13], "600 K": [0.011, 0.1, 1.0, 8.7], "900 K": [0.007, 0.07, 0.69, 6.2]}, "b": {"300 K": [0.00063, 0.0062, 0.062, 0.72], "600 K": [0.00081, 0.0081, 0.082, 0.88], "900 K": [0.00074, 0.0074, null, null]}, "c": {"300 K": [0.01, 0.1, 1.0, 9.0], "600 K": [0.0071, 0.07, 0.69, 6.0], "900 K": [0.0046, 0.046, 0.45, 4.1]}}, "fermi_level_below_the_valence_band_top_eV": {"300 K": [-0.14, -0.08, -0.02, 0.07], "600 K": [-0.35, -0.23, -0.11, 0.02], "900 K": [-0.59, -0.41, -0.23, -0.04]}, "conductivity_mass_in_electron_masses": {"300 K": [3.0, 3.0, 3.1, 3.8], "600 K": [4.6, 4.6, 4.7, 5.4], "900 K": [6.9, 6.9, 6.9, 7.7]}, "seebeck_mass_in_electron_masses": {"300 K": [4.0, 4.0, 3.9, 3.7], "600 K": [3.9, 3.9, 3.9, 3.9], "900 K": [4.0, 4.0, 3.9, 3.9]}, "highest_power_factor_over_relaxation_time_1e10_W_per_m_K2_s": {"300 K": 9.4, "600 K": 16, "900 K": 18}, "doping_at_that_power_factor_per_cm3": {"300 K": 4e+20, "600 K": 1e+21, "900 K": 1e+21}, "seebeck_coefficient_at_that_power_factor_microvolt_per_K": {"300 K": 168, "600 K": 179, "900 K": 223}, "gap_of_these_bands_eV": 4.37}, "ground_state": {"method": "r²SCAN", "program": "dft", "energy_above_hull_meV_per_atom": 0, "magnetic_order": "none"}, "notes_on_the_results": {"notes": ["The bands have a gap of 4.37 eV, against a gap of 4.38 eV without spin–orbit coupling.", "Within 0.3 eV of their top, the valence bands have maxima at Γ (one valley), at the zone-boundary point k = (0, 0.5, 0) (one valley, 0.01 eV lower), at a point near k = (0.15, 0, 0) (2 valleys, 0.12 eV lower), at a point near k = (0.35, 0.17, 0.5) (2 valleys, 0.18 eV lower) and further off at other points. Here k is in the reciprocal axes of the conventional cell. Valleys with a barrier of under 15 meV between them count as one. Where two bands cross, the interpolation can make the crossing look like a valley.", "The sums count the calculated bands' states within 1.2 eV of the band edges, with BoltzTraP2's limit on the Fermi function's argument (fd._FD_XMAX) set to 60. For the second set, our script finds the mean squared velocity at each energy in bins of 0.005 meV, on up to eight randomly shifted k-meshes.", "BoltzTraP2 interpolated the bands from 205 k-points that symmetry leaves distinct, and misses further points near the edges by about 1 meV. The crystal's lattice planes lie up to 10.4 Å apart, so each k-point near a band edge was put on a line of 12 across the zone, at right angles to those planes. As a check, the sums were repeated with lines of half as many, and with a Fourier series that is smoother from one line to the next, each time with other random shifts. That changes the given tables of Seebeck coefficients and conductivities by 5% or less, with a coefficient's size taken as at least 86 μV/K and at most 500. Any that it changes by over 5%, or doesn't give, is null, as is an axis's coefficient wherever its conductivity is. So is any mass or power factor that rests on one, or itself changes by over 10%, or whose best doping isn't settled.", "The values without an axis are for grains of all orientations side by side. It can conduct under 5% as well along b as it does at best, so the coefficient there is of little use.", "The highest power factor is sought among the dopings of 10¹⁷ to 10²¹ per cm³ that give the coefficient the carriers' own sign, and leave the Fermi level within 0.5 eV of the gap. At 900 K it is still rising at one of those limits."]}, "run_times": {"this_property": ["r²SCAN+SOC single point with band energies, 3 runs (24 atoms, 24 k-points): from 28 s (bands at 27 k-points) to 37 s (bands at 51 k-points) on 16 vCPUs, summing to 94 s.", "r²SCAN+SOC single point with band energies (24 atoms, 24 k-points, bands at 133 k-points): 76 s on 16 vCPUs (Intel Xeon).", "BoltzTraP2, band interpolation and Boltzmann transport, 3 runs (24 atoms, 24 bands): from 43 s (147 irreducible k-points) to 52 s (205 irreducible k-points) on 4 vCPUs (Intel Xeon), summing to 2.3 min.", "BoltzTraP2, band interpolation and search for valleys (24 atoms, 24 bands, 78 irreducible k-points): 2 s on 4 vCPUs (Intel Xeon).", "Together these used 55 vCPU-minutes."]}}